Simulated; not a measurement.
{"formula": "KMgF3", "space_group": "Pm-3m", "property": "the elastic constants, and the bulk, shear and Young's moduli", "method": {"name": "small strains, starting from the crystal as relaxed in vdW-DF3-opt2", "program": "VASP 6.6.1", "run_in": "vdW-DF3-opt2", "as_run": ["VASP strained the relaxed crystal, in vdW-DF3-opt2."], "in_general": "The cell is strained slightly along each independent direction, its atoms are relaxed, and the elastic constants are read from the stresses, in the ground state's own method and magnetic order. The moduli are Hill's means for a dense polycrystal at 0 K. They say how a perfect crystal gives at first, and nothing of when it yields or breaks. Our DFT code, VASP or ABINIT gives the forces and stresses, and our own scripts fit the constants to them. Outside our DFT code they also relax the atoms, and they correct VASP's stress for its cutoff."}, "notes": ["VASP strained the relaxed crystal, in vdW-DF3-opt2."], "values": {"bulk_modulus_in_GPa": 73, "shear_modulus_in_GPa": 48, "Young's_modulus_in_GPa": 119}, "structure": {"cell": {"a": 3.997}, "sites": [["K", "1a", 0, 0, 0], ["Mg", "1b", 0.5, 0.5, 0.5], ["F", "3c", 0, 0.5, 0.5]], "relaxed_in": "vdW-DF3-opt2", "starting_structure": "a measured one from the Crystallography Open Database"}, "notes_on_the_results": {"notes": ["Elastic constants in GPa (atoms relaxed under strains of about 1%): C₁₁ = 140, C₁₂ = 40.1, C₄₄ = 47.3.", "A polycrystal, by Hill's mean: bulk modulus 73.3 GPa, shear modulus 48.3 GPa, Young's modulus 119 GPa, Poisson's ratio 0.23."]}, "run_times": {"this_calculation": ["The learned potential PET-OMat, finite-difference Hessian to precondition DFT's relaxation, 2 runs (5 atoms): 1 s each on 4 vCPUs (Intel Xeon).", "VASP, vdW-DF3-opt2 relaxation in a fixed cell for the elastic constants, 2 runs (5 atoms, 250 k-points, 1 step): 25 to 40 s each on 16 vCPUs (Intel Xeon).", "Together these used 17 vCPU-minutes."]}}